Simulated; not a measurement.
{"formula": "LiPbNpO5", "space_group": "C2/c", "property": "Mössbauer parameters", "of": {"nucleus": "237Np"}, "method": {"name": "r²SCAN", "program": "dft", "known_error": "In our tests its isomer shifts missed 6 measured ones by 6 mm/s on average, of a range of 92."}, "notes": ["The parameters are for atoms at rest. They are calculated with harder PAW data than usual. Velocities are for the γ ray of 59.54 keV. The coupling is eQVzz, for the ground level's tabulated quadrupole moment Q of +3886 mb (Stone, IAEA, INDC(NDS)-0833, 2021).", "The isomer shift is against NpAl₂, from the density at the nucleus by a straight line that is fitted to the measured shifts of 6 sites. So few sites, of which only one is in a metal, make the known error itself unsure. The one of Np(VI) was missed by 16 mm/s when it was left out of the fit. We haven't compared this nucleus's calculated couplings with measured ones.", "Spin–orbit coupling is left out, which can move the gradients at and beside Pb and Np. In our tests it moved some heavy elements' by next to nothing, and Bi's in Bi₂Se₃ by over half.", "Where the asymmetry is near 1, the signs and Vzz's axis say little.", "The remaining notes are on the crystal's structure and ground state.", "Where empty 5f levels set the gap, that in r²SCAN can be far narrower than a hybrid functional's, and we haven't tested it against measurement.", "With spin–orbit coupling a gap in r²SCAN is usually too narrow, so it needn't be nearer the real one than the gap without."], "values": {"sites": {"Np": {"isomer_shift_mm_per_s": -82, "quadrupole_coupling_mm_per_s": 120.71, "Vzz_1e21_V_per_m2": 61.7, "asymmetry": 0.98}}}, "structure": {"cell": {"a": 7.083, "b": 9.531, "c": 8.07, "beta": 115.49}, "sites": [["Li", "4e", 0, 0.0561, 0.25], ["Pb", "4e", 0, 0.4322, 0.25], ["Np", "4c", 0.25, 0.25, 0], ["O", "4e", 0, 0.6747, 0.25], ["O", "8f", 0.0556, 0.1919, 0.0877], ["O", "8f", 0.2471, 0.4439, 0.0957]], "relaxed_in": "r²SCAN", "starting_structure": "a calculated one from the Alexandria database"}, "ground_state": {"method": "r²SCAN", "program": "dft", "energy_above_hull_meV_per_atom": 77, "magnetic_order": "none"}, "notes_on_the_results": {"notes": ["At Np the asymmetry is so near 1 that the quadrupole coupling and Vzz have no sign."]}, "run_times": {"this_property": ["r²SCAN single point with electric field gradients (16 atoms, 160 k-points, 800 eV cutoff): 31 s on 16 vCPUs (Intel Xeon)."]}}